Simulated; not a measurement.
{"formula": "Ta2Nb3Al", "space_group": "Cmmm", "property": "plasma frequency and Fermi velocity", "method": {"name": "r²SCAN", "program": "The DFT code and BoltzTraP2 26.3.1", "known_error": "In our tests on 28 metals, its plasma frequencies missed the measured ones by 13% in the median and were mostly too high, most of all in the magnets Fe and FeSn, at 1.7 and 2.6 times the measured."}, "notes": ["BoltzTraP2 interpolated the bands from 822 irreducible k-points. The sums over the Fermi surface are at 300 K, without spin–orbit coupling. The plasma frequency is Drude's, unscreened. All electrons are taken to have one mean free path λ, which isn't calculated. Correlations that make electrons heavier are left out."], "structure": {"cell": {"a": 4.514, "b": 13.678, "c": 3.434}, "sites": [["Ta", "4i", 0, 0.3383, 0], ["Nb", "2c", 0.5, 0, 0.5], ["Nb", "4j", 0, 0.1679, 0.5], ["Al", "2a", 0, 0, 0]], "relaxed_in": "r²SCAN", "starting_structure": "a calculated one from the Alexandria database"}, "values": {"plasma_frequency_eV": 4.44, "rms_fermi_velocity_1e5_m_per_s": 3.59, "resistivity_times_mean_free_path_1e-16_ohm_m2": 9.88, "lowest_plasma_frequency_eV": 3.63, "highest_plasma_frequency_eV": 5.43, "resistivity_times_mean_free_path_along_best_axis_1e-16_ohm_m2": 6.89, "resistivity_times_mean_free_path_along_worst_axis_1e-16_ohm_m2": 13.7}, "ground_state": {"method": "r²SCAN", "program": "dft", "energy_above_hull_meV_per_atom": 73, "magnetic_order": "none"}, "notes_on_the_results": {"notes": ["The plasma frequency is 5.43 eV along c, 4.07 along b and 3.63 along a, with a root mean square of 4.44. On their own k-mesh, these sums have 1.04 states per eV and atom at the Fermi level.", "The resistivity times λ is 6.89 × 10⁻¹⁶ Ω m² along c, 11.7 along b and 13.7 along a, with a harmonic mean of 9.88."]}, "run_times": {"this_property": ["r²SCAN single point with band energies (6 atoms, 384 k-points, bands at 132 k-points): 17 s on 4 vCPUs (Intel Xeon).", "r²SCAN single point with band energies, 4 runs (6 atoms, 384 k-points): from 5 s (bands at 318 k-points) to 12 s (bands at 822 k-points) on 16 vCPUs, summing to 29 s.", "BoltzTraP2, band interpolation and Boltzmann transport, 3 runs (6 atoms, 7 bands): from 4 s (132 irreducible k-points) to 6 s (822 irreducible k-points) on 4 vCPUs (AMD EPYC), summing to 14 s.", "Together these used 9.8 vCPU-minutes."]}}